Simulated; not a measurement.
{"title": "an adsorbed RhCl taking Cl from the terrace, and leaving as RhCl₂, on Rh(111) with 1 Cl on the cell's terrace", "sort": "a metal adatom's uptake of a ligand, and its desorption", "process": "chemical etching, by neutral molecules or atoms in a vacuum, with no ions, light or solvent", "equation": "*RhCl + *Cl → RhCl₂(g)", "notation": "A star marks an atom or group that is bound to the metal, and (g) one molecule in the gas. The adatom is written with every ligand that touches it, whether or not that also touches the terrace.", "surface": "Rh(111), with one Rh adatom as *RhCl, and 1 further Cl on the terrace in each cell (1.0 per nm²). A learned potential relaxed 240 arrangements, and DFT 3 of the lowest that have just those ligands on the adatom, a further Cl near it and a whole terrace. The lowest that kept those ligands and the terrace in DFT is used, and another form may be lower.", "series": [{"series": "A metal's adatom takes a ligand from the terrace and desorbs (the element that it takes: Cl; the atoms of that element that it already has: 1; its other ligands, which are O atoms: 0; the atoms of that element on the cell's terrace: 1)", "what_changes": "the metal and its face", "here": "Rh on Rh(111)"}, {"series": "A metal's adatom takes a ligand from the terrace and desorbs (the metal and its face: Rh on Rh(111); the atoms of that element that it already has: 1; its other ligands, which are O atoms: 0; the atoms of that element on the cell's terrace: 1)", "what_changes": "the element that it takes", "here": "Cl"}, {"series": "A metal's adatom takes a ligand from the terrace and desorbs (the metal and its face: Rh on Rh(111); the element that it takes: Cl; its other ligands, which are O atoms: 0; the atoms of that element on the cell's terrace: 1)", "what_changes": "the atoms of that element that it already has", "here": 1}, {"series": "A metal's adatom takes a ligand from the terrace and desorbs (the metal and its face: Rh on Rh(111); the element that it takes: Cl; the atoms of that element that it already has: 1; its other ligands, which are O atoms: 0)", "what_changes": "the atoms of that element on the cell's terrace", "here": 1}], "method": {"slab": "The slab was cut from the bulk crystal, with 4 atomic layers. The lowest 2 are held at the bulk's places. For this record DFT relaxed all but the 32 held atoms of the slab's 67 (Rh₆₅Cl₂), in a periodic cell of 10.71 by 10.71 Å at 120° (0.99 nm²) that is 22.5 Å high.", "dft": "Plane-wave PAW DFT, with a cutoff of 510 eV (around which the plane waves fade out), a 3×3 mesh of k-points centred on Γ, Gaussian smearing of 0.2 eV and a dipole correction. Each gas is one molecule in a box, at the same cutoff. Structures were converged on r²SCAN+rVV10's own forces, to 0.03 eV/Å unless a doubt says otherwise, by our optimiser, in which a learned potential only chooses the next point. Each energy is then a single point with a search for lower electronic states, magnetic ones included. That search keeps the metal's magnetic order.", "search": "Paths were searched with the potential PET-MAD (PET-MAD-S 1.6, learned from r²SCAN without spin), with D3(BJ) added. From 2 choices of reacting atoms it relaxed 95 poses with the bonds half made, tried to climb from 1 of them to saddles, and drove the bonds from 10 other starts, and found 11 paths, repeats included. The choices were of these sorts: with Cl pulled along the terrace; with Cl pulled off the terrace. 6 of the lowest paths were then tried in DFT. Each saddle has a negative curvature in DFT, and was followed down on both sides. A lower path, or another reaction altogether, may exist. Beside those counts, a second search from 21 new starts, with another learned potential, offered DFT one further path. The path from those searches leaves out a move of over 1 Å on the terrace. So a learned potential tried 265 hops, turns and uptakes, in search of a whole route, with any minima that the terrace's symmetry or an exchange of like atoms relates taken as one. DFT sized 3 routes, by a few steps of relaxation at new minima, and across the proposed modes of new saddles. The record gives the best that DFT then followed, with each saddle converged and followed down on both sides, and from intermediate 4 on it's the earlier path. Not every saddle's vibrations were calculated, and at those without, only a few directions were tested for a second negative curvature.", "zero_point_terms": "They are harmonic, from the vibrations of 9 atoms at and around the reacting bonds, with all the others held.", "warnings": "The optimiser's points go through the program's interface for dynamics, which can warn of a trajectory's energy whenever the search jumps to an unrelated structure. A real change of electronic state at a given structure shows against its single point, and is then listed as a doubt."}, "known_errors": ["This sort of step hasn't been checked against measurements. In a related check of 14 measured bonds of H, O, Cl and I atoms to metals, r²SCAN+rVV10 overbound by a mean 12% (28% in the four with a halogen), where RPBE erred by 5%.", "In 25 such steps whose site and path were searched again, from other seeds and harder, the barrier moved by a mean 0.09 eV (16%). It fell by 0.1 to 0.2 eV in four, and rose by 0.1 to 0.5 eV in six. ", "Energies are electronic ones, extrapolated to no smearing, with no zero-point, thermal or entropy terms and no spin–orbit coupling. They hold for this slab and coverage, and the slab's size wasn't varied for this case.", "The adatom stands for one that a step edge, an ion or earlier etching has supplied, and the cost of making it isn't included. Real metals often etch through a thicker reacted layer, or as dimers and trimers, which weren't calculated."], "doubts": ["The leaving molecule has an open shell, for which semilocal DFT without spin–orbit coupling is less sure. That bears only on the energies to the gas.", "Some of these results are doubtful; see the notes after them."], "reacting_bonds": {"mechanism_searched": "The adatom binds one more Cl, which may also stay bound to the terrace. The path ends at the adsorbed RhCl₂, if that has a minimum, and the desorption is then given only as an energy.", "bonds_to_form": ["Rh65–Cl67"], "bonds_free_to_break_or_stay": ["Rh55–Cl67", "Rh56–Cl67", "Rh60–Cl67"]}, "outcome": "5 saddles were found on the path. The step's largest rise is from the path's end to the products apart. The barrier's saddle is that of the approach across the terrace, with the new bond's atoms still 4.1 Å apart. The new bond forms over another saddle than the barrier's, which r²SCAN+rVV10 puts at +0.10 eV from the surface before the step. At the path's end the new ligand is on 1 terrace atom.", "values": [{"quantity": "barrier", "definition": "The energy of saddle 4 less that of the surface before the step. It's the path's largest rise from a minimum to a later saddle.", "eV": {"r²SCAN+rVV10": 0.16, "rev-vdW-DF2": 0.18, "RPBE": 0.19}, "agreement": "The slab's 2 methods with dispersion span 0.02 eV, or 12% of r²SCAN+rVV10's value.", "zero_point_term_to_add_eV": {"r²SCAN+rVV10": -0.01}}, {"quantity": "reverse barrier", "definition": "The energy of saddle 4 less that of the path's end. It's the largest such rise on the way back from the path's end, from a minimum that has the new bond, and before any clearly lower one that lacks it.", "eV": {"r²SCAN+rVV10": 0.36, "rev-vdW-DF2": 0.35, "RPBE": 0.48}, "agreement": "The slab's 2 methods with dispersion span 0.01 eV, or 3% of r²SCAN+rVV10's value.", "zero_point_term_to_add_eV": {"r²SCAN+rVV10": -0.01}}, {"quantity": "largest rise", "definition": "Each method's own largest rise from one state to a later one, between the reactants and the products, among the states that it calculated. In r²SCAN+rVV10 it's from the path's end to the products apart.", "eV": {"r²SCAN+rVV10": 4.56, "rev-vdW-DF2": 4.36, "RPBE": 2.84}, "agreement": "The slab's 2 methods with dispersion span 0.20 eV, or 4% of r²SCAN+rVV10's value.", "zero_point_term_to_add_eV": {"r²SCAN+rVV10": -0.03}}, {"quantity": "reaction energy", "definition": "The energy of the products apart less that of the surface before the step. It's negative where the step releases energy. The surface after was relaxed from this path's end, and may not be in its lowest form.", "eV": {"r²SCAN+rVV10": 4.37, "rev-vdW-DF2": 4.19, "RPBE": 2.55}, "agreement": "The slab's 2 methods with dispersion agree on the sign, and span 0.18 eV, or 4% of r²SCAN+rVV10's value. RPBE, without dispersion, has the same sign as r²SCAN+rVV10.", "zero_point_term_to_add_eV": {"r²SCAN+rVV10": -0.03}}, {"quantity": "reaction energy before anything leaves", "definition": "The energy of the path's end less that of the surface before the step. The path's end may not be the adsorbed product's lowest form.", "eV": {"r²SCAN+rVV10": -0.2, "RPBE": -0.29}, "zero_point_term_to_add_eV": {"r²SCAN+rVV10": 0.0}}, {"quantity": "desorption energy of what leaves", "definition": "The energy of the products apart less that of the path's end. It includes the surface's relaxation afterwards, and no barrier to it was searched for. The path's end may not be the adsorbed product's lowest form.", "eV": {"r²SCAN+rVV10": 4.56, "rev-vdW-DF2": 4.36, "RPBE": 2.84}, "agreement": "The slab's 2 methods with dispersion agree on the sign, and span 0.20 eV, or 4% of r²SCAN+rVV10's value. RPBE, without dispersion, has the same sign as r²SCAN+rVV10.", "zero_point_term_to_add_eV": {"r²SCAN+rVV10": -0.03}}], "rate_constants": {"about": "log₁₀ of rates in s⁻¹ over one saddle at one site, by harmonic transition-state theory. Each takes its method's energies, and r²SCAN+rVV10's quantum vibrations of the atoms that the zero-point terms cover, with those under 50 cm⁻¹ raised to that. The spread is that of the methods with dispersion. It isn't the whole error, since tunnelling, other paths, anharmonic motion and the other atoms' entropy are left out. None is given where a barrier is too low for the theory, or from a molecule that the method binds by under 3kT. They haven't been checked against measurements, and aren't rates of growth or etching.", "tables": [{"of": "From the surface before the step over saddle 4. The products lie above this saddle, so the whole step can be far slower.", "rates": [{"celsius": 25, "log10_per_second": {"r²SCAN+rVV10": 9.8, "rev-vdW-DF2": 9.5, "RPBE": 9.3}, "spread_in_decades": 0.3}, {"celsius": 250, "log10_per_second": {"r²SCAN+rVV10": 10.9, "rev-vdW-DF2": 10.8, "RPBE": 10.6}, "spread_in_decades": 0.1}, {"celsius": 600, "log10_per_second": {"r²SCAN+rVV10": 11.6, "rev-vdW-DF2": 11.5, "RPBE": 11.4}, "spread_in_decades": 0.1}]}, {"of": "Backwards from the path's end over saddle 4.", "rates": [{"celsius": 25, "log10_per_second": {"r²SCAN+rVV10": 6.2, "rev-vdW-DF2": 6.3, "RPBE": 4.1}, "spread_in_decades": 0.1}, {"celsius": 250, "log10_per_second": {"r²SCAN+rVV10": 8.8, "rev-vdW-DF2": 8.9, "RPBE": 7.6}, "spread_in_decades": 0.1}, {"celsius": 600, "log10_per_second": {"r²SCAN+rVV10": 10.2, "rev-vdW-DF2": 10.2, "RPBE": 9.4}, "spread_in_decades": 0.0}]}]}, "notes": ["A separate search found no form of the adsorbed product that lies more than 0.05 eV below the path's end in r²SCAN+rVV10.", "In rev-vdW-DF2 the atoms' moments differ much from r²SCAN+rVV10's in the surface before the step, the surface after the step, saddle 1, saddle 2, saddle 3, saddle 4, saddle 5 and the path's end.", "In RPBE the atoms' moments differ much from r²SCAN+rVV10's in the surface before the step, the surface after the step, saddle 1, saddle 2, saddle 3, saddle 4, saddle 5 and the path's end."], "states": {"about": "All of these are r²SCAN+rVV10's, unless a key names another method. An atom's number is its place in the cell, and a bonded neighbour is any atom within about 1.3 times the sum of the covalent radii, which at a saddle can be a mere contact. Energies count from the surface before the step, with any arriving gas far away. An imaginary wavenumber is from DFT's curvature along a direction that the optimiser's model gave, so its size is a lower limit. Atoms' moments are Hirshfeld's. Where a molecule has no bound empty level, its LUMO is a state of its box. A d band's centre is taken from 10 eV below the Fermi level to 5 eV above. The dipole is the whole cell's, and is positive where its positive end is on top.", "in_order": [{"state": "the surface before the step", "is": "a minimum", "energy_eV": 0.0, "lengths_Å": {"Rh65–Cl67": 4.38, "Rh55–Cl67": 2.44, "Rh56–Cl67": 3.63, "Rh60–Cl67": 4.52}, "bonded_neighbours_Å": {"Rh55": "Cl67 2.44, 9 Rh at 2.63 to 2.75", "Rh56": "9 Rh at 2.62 to 2.72", "Rh60": "9 Rh at 2.64 to 2.69", "Rh65": "Cl66 2.35, Rh53 2.41, Rh49 2.43, Rh54 2.63", "Cl67": "Rh51 2.42, Rh50 2.44, Rh55 2.44"}, "bader_charges_e": {"Rh55": 0.07, "Rh56": 0.0, "Rh60": -0.04, "Rh65": 0.21, "Cl67": -0.42}, "moments_muB": {"cell": 1.3, "Rh55": -0.22, "Rh56": -0.44, "Rh60": -0.43, "Rh65": -0.42, "Cl67": -0.01}, "work_function_eV": 5.11, "d_band_centres_from_the_fermi_level_eV": {"Rh55": -2.1, "Rh56": -1.98, "Rh60": -2.01, "Rh65": -1.56}, "cell's_moment_by_method_muB": {"r²SCAN+rVV10": 1.3, "rev-vdW-DF2": 0.0, "RPBE": 0.0}, "dipole_e_Å": 0.07}, {"state": "the path's start", "is": "a minimum", "energy_eV": 0.0, "lengths_Å": {"Rh65–Cl67": 4.38, "Rh55–Cl67": 2.44, "Rh56–Cl67": 3.63, "Rh60–Cl67": 4.52}}, {"state": "saddle 1", "is": "a saddle", "energy_eV": 0.15, "lengths_Å": {"Rh65–Cl67": 5.06, "Rh55–Cl67": 2.38, "Rh56–Cl67": 2.96, "Rh60–Cl67": 4.02}, "angles_deg": {"Rh55–Cl67–Rh65": 69, "Rh56–Cl67–Rh65": 128, "Rh60–Cl67–Rh65": 96}, "imaginary_wavenumber_per_cm": 63, "bonded_neighbours_Å": {"Rh55": "Cl67 2.38, 9 Rh at 2.66 to 2.73", "Rh56": "9 Rh at 2.63 to 2.72", "Rh60": "9 Rh at 2.64 to 2.69", "Rh65": "Cl66 2.35, Rh53 2.43, Rh49 2.43, Rh54 2.61", "Cl67": "Rh55 2.38, Rh51 2.38"}, "bader_charges_e": {"Rh55": 0.08, "Rh56": 0.04, "Rh60": -0.03, "Rh65": 0.22, "Cl67": -0.42}, "moments_muB": {"cell": 0.76, "Rh55": -0.2, "Rh56": -0.4, "Rh60": -0.45, "Rh65": -0.51, "Cl67": -0.02}, "work_function_eV": 5.16, "dipole_e_Å": 0.03, "other_bonds_since_the_reactants": "Rh50–Cl67 parted"}, {"state": "intermediate 1", "is": "a minimum", "energy_eV": 0.09, "lengths_Å": {"Rh65–Cl67": 5.18, "Rh55–Cl67": 2.41, "Rh56–Cl67": 2.45, "Rh60–Cl67": 3.66}, "other_bonds_since_the_reactants": "Rh50–Cl67 parted"}, {"state": "saddle 2", "is": "a saddle", "energy_eV": 0.14, "lengths_Å": {"Rh65–Cl67": 5.18, "Rh55–Cl67": 2.38, "Rh56–Cl67": 2.38, "Rh60–Cl67": 3.22}, "angles_deg": {"Rh55–Cl67–Rh65": 124, "Rh56–Cl67–Rh65": 55, "Rh60–Cl67–Rh65": 96}, "imaginary_wavenumber_per_cm": 61, "bonded_neighbours_Å": {"Rh55": "Cl67 2.38, 9 Rh at 2.62 to 2.73", "Rh56": "Cl67 2.38, 9 Rh at 2.64 to 2.71", "Rh60": "9 Rh at 2.62 to 2.73", "Rh65": "Cl66 2.36, Rh53 2.42, Rh49 2.42, Rh54 2.62", "Cl67": "Rh55 2.38, Rh56 2.38"}, "bader_charges_e": {"Rh55": 0.09, "Rh56": 0.1, "Rh60": 0.0, "Rh65": 0.21, "Cl67": -0.42}, "moments_muB": {"cell": 0.69, "Rh55": -0.21, "Rh56": -0.21, "Rh60": -0.49, "Rh65": -0.51, "Cl67": -0.02}, "work_function_eV": 5.17, "dipole_e_Å": 0.03, "other_bonds_since_the_reactants": "Rh50–Cl67 and Rh51–Cl67 parted"}, {"state": "intermediate 2", "is": "a minimum", "energy_eV": -0.02, "lengths_Å": {"Rh65–Cl67": 5.38, "Rh55–Cl67": 2.44, "Rh56–Cl67": 2.43, "Rh60–Cl67": 2.44}, "other_bonds_since_the_reactants": "Rh50–Cl67 and Rh51–Cl67 parted"}, {"state": "saddle 3", "is": "a saddle", "energy_eV": 0.16, "lengths_Å": {"Rh65–Cl67": 4.99, "Rh55–Cl67": 2.44, "Rh56–Cl67": 2.43, "Rh60–Cl67": 2.43}, "angles_deg": {"Rh55–Cl67–Rh65": 113, "Rh56–Cl67–Rh65": 51, "Rh60–Cl67–Rh65": 106}, "imaginary_wavenumber_per_cm": 58, "bonded_neighbours_Å": {"Rh55": "Cl67 2.44, 9 Rh at 2.61 to 2.75", "Rh56": "Cl67 2.43, 9 Rh at 2.62 to 2.74", "Rh60": "Cl67 2.43, 9 Rh at 2.62 to 2.75", "Rh65": "Cl66 2.35, Rh49 2.41, Rh53 2.45, Rh52 2.78", "Cl67": "Rh56 2.43, Rh60 2.43, Rh55 2.44"}, "bader_charges_e": {"Rh55": 0.07, "Rh56": 0.09, "Rh60": 0.07, "Rh65": 0.2, "Cl67": -0.42}, "moments_muB": {"cell": 0.48, "Rh55": -0.26, "Rh56": -0.24, "Rh60": -0.27, "Rh65": -0.86, "Cl67": -0.02}, "work_function_eV": 4.96, "dipole_e_Å": 0.15, "other_bonds_since_the_reactants": "Rh50–Cl67, Rh51–Cl67 and Rh54–Rh65 parted"}, {"state": "intermediate 3", "is": "a minimum", "energy_eV": 0.02, "lengths_Å": {"Rh65–Cl67": 4.82, "Rh55–Cl67": 2.44, "Rh56–Cl67": 2.43, "Rh60–Cl67": 2.43}, "other_bonds_since_the_reactants": "Rh52–Rh65 and Rh64–Cl66 formed, and Rh50–Cl67, Rh51–Cl67, Rh52–Cl66 and Rh54–Rh65 parted"}, {"state": "saddle 4", "is": "a saddle", "energy_eV": 0.16, "lengths_Å": {"Rh65–Cl67": 4.13, "Rh55–Cl67": 2.43, "Rh56–Cl67": 2.42, "Rh60–Cl67": 2.43}, "angles_deg": {"Rh55–Cl67–Rh65": 108, "Rh56–Cl67–Rh65": 48, "Rh60–Cl67–Rh65": 110}, "imaginary_wavenumber_per_cm": 56, "bonded_neighbours_Å": {"Rh55": "Cl67 2.43, 9 Rh at 2.63 to 2.78", "Rh56": "Cl67 2.42, 10 Rh at 2.65 to 3.08", "Rh60": "Cl67 2.43, 9 Rh at 2.63 to 2.77", "Rh65": "Cl66 2.35, Rh52 2.41, Rh53 2.46, Rh49 2.76, Rh56 3.08", "Cl67": "Rh56 2.42, Rh60 2.43, Rh55 2.43"}, "bader_charges_e": {"Rh55": 0.07, "Rh56": 0.05, "Rh60": 0.07, "Rh65": 0.21, "Cl67": -0.42}, "moments_muB": {"cell": 0.4, "Rh55": -0.26, "Rh56": -0.24, "Rh60": -0.26, "Rh65": -0.83, "Cl67": -0.03}, "work_function_eV": 4.95, "dipole_e_Å": 0.15, "other_bonds_since_the_reactants": "Rh49–Cl66, Rh52–Rh65 and Rh64–Cl66 formed, and Rh50–Cl67, Rh51–Cl67, Rh52–Cl66 and Rh54–Rh65 parted"}, {"state": "intermediate 4", "is": "a minimum", "energy_eV": 0.02, "lengths_Å": {"Rh65–Cl67": 3.6, "Rh55–Cl67": 2.45, "Rh56–Cl67": 2.38, "Rh60–Cl67": 2.45}, "other_bonds_since_the_reactants": "Rh49–Cl66, Rh52–Rh65 and Rh56–Rh65 formed, and Rh49–Rh65, Rh50–Cl67, Rh51–Cl67, Rh52–Cl66 and Rh54–Rh65 parted"}, {"state": "saddle 5", "is": "a saddle", "energy_eV": 0.1, "lengths_Å": {"Rh65–Cl67": 2.99, "Rh55–Cl67": 2.57, "Rh56–Cl67": 2.33, "Rh60–Cl67": 2.9}, "angles_deg": {"Rh55–Cl67–Rh65": 120, "Rh56–Cl67–Rh65": 59, "Rh60–Cl67–Rh65": 111}, "imaginary_wavenumber_per_cm": 90, "bonded_neighbours_Å": {"Rh55": "Cl67 2.57, 9 Rh at 2.65 to 2.73", "Rh56": "Cl67 2.33, 10 Rh at 2.67 to 2.73", "Rh60": "9 Rh at 2.63 to 2.73", "Rh65": "Cl66 2.29, Rh52 2.47, Rh53 2.48, Rh56 2.70", "Cl67": "Rh56 2.33, Rh55 2.57"}, "bader_charges_e": {"Rh55": 0.05, "Rh56": 0.06, "Rh60": 0.02, "Rh65": 0.27, "Cl67": -0.45}, "moments_muB": {"cell": 1.15, "Rh55": -0.29, "Rh56": -0.15, "Rh60": -0.42, "Rh65": -0.18, "Cl67": -0.02}, "work_function_eV": 5.09, "dipole_e_Å": 0.08, "other_bonds_since_the_reactants": "Rh49–Cl66 and Rh52–Rh65 formed, and Rh49–Rh65, Rh50–Cl67, Rh51–Cl67, Rh52–Cl66 and Rh54–Rh65 parted"}, {"state": "the path's end", "is": "a minimum", "energy_eV": -0.2, "lengths_Å": {"Rh65–Cl67": 2.31, "Rh55–Cl67": 3.55, "Rh56–Cl67": 2.38, "Rh60–Cl67": 3.55}, "bonded_neighbours_Å": {"Rh55": "9 Rh at 2.64 to 2.70", "Rh56": "Cl67 2.38, 10 Rh at 2.69 to 2.88", "Rh60": "9 Rh at 2.64 to 2.70", "Rh65": "Cl66 2.30, Cl67 2.31, Rh53 2.49, Rh52 2.49, Rh56 2.88", "Cl67": "Rh65 2.31, Rh56 2.38"}, "bader_charges_e": {"Rh55": -0.02, "Rh56": 0.09, "Rh60": -0.02, "Rh65": 0.37, "Cl67": -0.45}, "moments_muB": {"cell": 0.1, "Rh55": -0.45, "Rh56": -0.35, "Rh60": -0.45, "Rh65": -0.57, "Cl67": -0.07}, "work_function_eV": 5.22, "dipole_e_Å": 0.01, "other_bonds_since_the_reactants": "Rh49–Cl66, Rh52–Rh65 and Rh56–Rh65 formed, and Rh49–Rh65, Rh50–Cl67, Rh51–Cl67, Rh52–Cl66 and Rh54–Rh65 parted"}, {"state": "the surface after the step", "is": "a minimum", "bonded_neighbours_Å": {"Rh55": "9 Rh at 2.66 to 2.68", "Rh56": "9 Rh at 2.66 to 2.68", "Rh60": "9 Rh at 2.66 to 2.68"}, "bader_charges_e": {"Rh55": -0.05, "Rh56": -0.05, "Rh60": -0.05}, "moments_muB": {"cell": 0.5, "Rh55": -0.46, "Rh56": -0.46, "Rh60": -0.46}, "work_function_eV": 5.22, "cell's_moment_by_method_muB": {"r²SCAN+rVV10": 0.5, "rev-vdW-DF2": 0.0, "RPBE": 0.0}, "dipole_e_Å": 0.01}, {"state": "the leaving gas", "is": "a molecule of RhCl₂", "lengths_Å": {"Rh65–Cl67": 2.2}, "bonded_neighbours_Å": {"Rh65": "Cl66 2.20, Cl67 2.20", "Cl67": "Rh65 2.20"}, "bader_charges_e": {"Rh65": 0.88, "Cl67": -0.44}, "moments_muB": {"molecule": 3.0, "Rh65": 2.31, "Cl66": 0.35, "Cl67": 0.35}, "homo_lumo_gap_eV": {"r²SCAN+rVV10": 1.02}}]}, "structures": {"about": "Positions in Å of the reacting groups and the atoms that hold them, with the vacuum along +z. The minima and saddles are r²SCAN+rVV10's. The slab is periodic in its plane, so two bonded atoms may be printed a cell apart.", "the path's start": "Rh49 -0.07 6.16 12.49; Rh50 -1.35 8.47 12.53; Rh51 2.64 1.55 12.52; Rh52 1.33 3.85 12.60; Rh53 2.76 6.17 12.48; Rh54 1.36 8.52 12.56; Rh55 5.40 1.56 12.54; Rh56 4.04 3.88 12.49; Rh60 6.71 3.87 12.50; Rh64 -1.36 3.85 12.50; Rh65 1.37 6.63 14.40; Cl66 1.34 4.35 14.96; Cl67 4.00 0.78 14.38", "saddle 1": "Rh49 -0.08 6.17 12.48; Rh50 -1.35 8.48 12.50; Rh51 2.66 1.54 12.54; Rh52 1.32 3.86 12.59; Rh53 2.75 6.17 12.49; Rh54 1.35 8.53 12.56; Rh55 5.38 1.55 12.55; Rh56 4.04 3.88 12.51; Rh60 6.72 3.88 12.49; Rh64 -1.36 3.86 12.49; Rh65 1.33 6.67 14.39; Cl66 1.30 4.38 14.95; Cl67 4.01 1.68 14.49", "saddle 2": "Rh49 -0.08 6.17 12.48; Rh50 -1.35 8.49 12.50; Rh51 2.66 1.52 12.51; Rh52 1.32 3.86 12.59; Rh53 2.75 6.18 12.49; Rh54 1.35 8.54 12.56; Rh55 5.36 1.52 12.55; Rh56 4.02 3.87 12.54; Rh60 6.73 3.88 12.49; Rh64 -1.35 3.86 12.49; Rh65 1.33 6.67 14.39; Cl66 1.24 4.38 14.95; Cl67 4.55 2.62 14.50", "saddle 3": "Rh49 -0.08 6.20 12.47; Rh50 -1.35 8.50 12.49; Rh51 2.66 1.51 12.49; Rh52 1.35 3.87 12.60; Rh53 2.76 6.20 12.51; Rh54 1.34 8.47 12.54; Rh55 5.37 1.49 12.54; Rh56 4.01 3.87 12.53; Rh60 6.73 3.88 12.53; Rh64 -1.35 3.86 12.53; Rh65 1.28 5.94 14.45; Cl66 0.36 3.80 14.81; Cl67 5.37 3.08 14.38", "saddle 4": "Rh49 0.02 6.20 12.59; Rh50 -1.35 8.51 12.49; Rh51 2.65 1.52 12.49; Rh52 1.30 3.78 12.46; Rh53 2.72 6.28 12.50; Rh54 1.34 8.53 12.50; Rh55 5.35 1.52 12.53; Rh56 3.94 3.91 12.61; Rh60 6.71 3.89 12.53; Rh64 -1.35 3.85 12.53; Rh65 1.75 5.09 14.43; Cl66 -0.56 5.33 14.80; Cl67 5.37 3.09 14.39", "saddle 5": "Rh49 -0.01 6.19 12.59; Rh50 -1.35 8.50 12.49; Rh51 2.66 1.51 12.49; Rh52 1.31 3.82 12.49; Rh53 2.70 6.23 12.50; Rh54 1.35 8.52 12.50; Rh55 5.35 1.52 12.55; Rh56 4.01 3.88 12.53; Rh60 6.73 3.88 12.51; Rh64 -1.34 3.85 12.50; Rh65 2.40 4.78 14.49; Cl66 0.46 5.92 14.93; Cl67 4.83 3.05 14.55", "the path's end": "Rh49 -0.03 6.20 12.57; Rh50 -1.35 8.52 12.49; Rh51 2.67 1.52 12.49; Rh52 1.30 3.82 12.51; Rh53 2.70 6.25 12.51; Rh54 1.34 8.53 12.50; Rh55 5.37 1.53 12.50; Rh56 4.03 3.86 12.60; Rh60 6.71 3.86 12.50; Rh64 -1.36 3.85 12.50; Rh65 2.20 4.92 14.55; Cl66 0.23 6.05 14.92; Cl67 4.16 3.78 14.97"}, "notes_on_the_results": {"doubts": ["In r²SCAN+rVV10 this slab is slightly lower with weak magnetic moments, which are probably an artefact of the functional.", "At saddle 4 none of the step's own bonds is clearly forming or breaking: each is either well beyond a bond's length or little changed by the unstable mode, in which Cl66 moves most. So it's either a very loose saddle or that of another motion on the way, such as a group's turning. Values that rest on it are this path's, and a better path may lie lower."]}, "run_times": ["search for an adatom's site with the learned potential PET-MAD and D3(BJ), 2 runs (67 atoms): 439 to 509 s each on 16 vCPUs (Intel Xeon).", "r²SCAN+rVV10 relaxation, with the learned potential PET-MAD choosing the steps, 13 runs (64 to 67 atoms): 96 to 1,741 s each on 16 vCPUs (AMD EPYC, Intel Xeon, Intel Xeon Platinum 8259CL).", "r²SCAN+rVV10 single point, with a search for lower electronic states, 22 runs (64 to 67 atoms): 349 to 1,972 s each on 16 vCPUs (AMD EPYC, AMD EPYC 9755, Intel Xeon, Intel Xeon 6975P-C).", "r²SCAN+rVV10 relaxations of a molecule in the DFT code, from several shapes and spins (3 atoms): 1,023 s on 8 vCPUs (AMD EPYC).", "search for the step's paths with the learned potential PET-MAD and D3(BJ) (67 atoms): 326 s on 16 vCPUs (AMD EPYC).", "starts for a second search with the learned potential PET-MAD and D3(BJ) (67 atoms): 159 s on 8 vCPUs (AMD EPYC).", "searches for saddles and their ends with a learned potential, and not DFT, 6 runs (67 atoms): 4 to 83 s each on one shared H100.", "single points on a second search's paths with the learned potential PET-MAD and D3(BJ) (67 atoms): 30 s on 4 vCPUs (Intel Xeon).", "r²SCAN+rVV10 search for saddles and their ends in the DFT code, with the learned potential PET-MAD choosing the steps, 2 runs (67 atoms): 6,672 to 19,127 s each on 16 vCPUs (AMD EPYC, Intel Xeon Platinum 8488C).", "r²SCAN+rVV10 relaxation of a molecule in the DFT code, with the learned potential PET-MAD choosing the steps, 2 runs (3 atoms): 53 to 151 s each on 8 vCPUs (AMD EPYC).", "r²SCAN+rVV10 single point of a molecule in the DFT code, with a search for lower electronic states, 2 runs (3 atoms): 47 to 91 s each on 8 vCPUs (AMD EPYC).", "rev-vdW-DF2 single point of a molecule in the DFT code, with a search for lower electronic states (3 atoms): 52 s on 8 vCPUs (Intel Xeon).", "RPBE single point of a molecule in the DFT code, with a search for lower electronic states (3 atoms): 39 s on 8 vCPUs (Intel Xeon).", "rev-vdW-DF2 single point, with a search for lower electronic states, 2 runs (67 atoms): 163 to 184 s each on 16 vCPUs (AMD EPYC).", "RPBE single point, with a search for lower electronic states, 2 runs (67 atoms): 160 to 389 s each on 16 vCPUs (AMD EPYC, Intel Xeon).", "rev-vdW-DF2 single points on 3 structures in the DFT code, with a search for lower electronic states (67 atoms): 665 s on 16 vCPUs (AMD EPYC).", "RPBE single points on 3 structures in the DFT code, with a search for lower electronic states (67 atoms): 703 s on 16 vCPUs (AMD EPYC).", "r²SCAN+rVV10 force constants by finite differences in the DFT code, 6 runs (64 to 67 atoms): 1,315 to 5,000 s each on 16 vCPUs (AMD EPYC, AMD EPYC 9755, Intel Xeon, Intel Xeon 6975P-C).", "r²SCAN+rVV10 force constants by finite differences in the DFT code (3 atoms): 184 s on 8 vCPUs (Intel Xeon).", "relaxations with a learned potential, and not DFT (67 atoms): 1 s on one shared H100.", "r²SCAN+rVV10 rough relaxation of a proposed saddle across its mode in the DFT code, with the learned potential PET-MAD choosing the steps, 10 runs (67 atoms): 679 to 1,362 s each on 16 vCPUs (AMD EPYC 9755, Intel Xeon 6975P-C, Intel Xeon Platinum 8375C, Intel Xeon Platinum 8488C).", "r²SCAN+rVV10 rough relaxation of a proposed minimum in the DFT code, with the learned potential PET-MAD choosing the steps, 8 runs (67 atoms): 833 to 1,687 s each on 16 vCPUs (AMD EPYC 9755, Intel Xeon 6975P-C, Intel Xeon Platinum 8259CL).", "rev-vdW-DF2 single points on 5 structures in the DFT code, with a search for lower electronic states (67 atoms): 1,341 s on 16 vCPUs (Intel Xeon 6975P-C).", "RPBE single points on 5 structures in the DFT code, with a search for lower electronic states (67 atoms): 2,007 s on 16 vCPUs (Intel Xeon 6975P-C)."]}